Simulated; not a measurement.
{"formula": "KLiSiP2", "space_group": "C2/m", "property": "relaxed structure and formation energy", "method": {"name": "r²SCAN", "program": "dft", "known_error": "On compounds other than oxides and halides in our tests, it missed measured formation enthalpies by 0.06 eV per atom and volumes by 1.6% on average. Its competing phases and elements may have used any of our builds. Put on one zero, their energies agreed within 0.13 meV per atom in nine of ten, but about one magnetic run in fifty ended in another state."}, "notes": ["A learned potential took the relaxation's first steps, and DFT finished it. No distortion of lower symmetry was looked for, except any that an order of spins or orbitals brings, so the crystal may be unstable against one.", "The hull is built from a list of measured and predicted phases of these elements, in the same method. Most of those were relaxed by a learned potential and then loosely by DFT, which in a few left the potential's cell as it was.", "A label such as P1 counts that element's sites, in the structure's order.", "Our list of phases has no other structure of this formula, so none was compared."], "values": {"formation_energy_eV_per_atom": -0.571, "energy_above_hull_meV_per_atom": 51, "cohesive_energy_eV_per_atom": 3.34, "band_gap_eV": 0.71, "gap_is_direct": false, "least_direct_gap_eV": 0.76, "density_g_per_cm3": 2.04, "volume_Å3_per_atom": 22.1, "magnetic_order": "none", "dimensions_of_bonding": 3, "is_polar": false, "nearest_neighbours_Å": {"Si–P": 2.23, "Li–P": 2.38, "K–P": 3.29}, "neighbours": {"K": "6 P (3 at 3.29, 1 at 3.45 and 2 at 3.58 Å) and 2 Li at 3.53 Å [distorted KP₆ trigonal prism]", "Li": "4 P (2 at 2.38, 1 at 2.48 and 1 at 2.49 Å) and 2 Si at 2.77 Å [LiP₄ tetrahedron, angles 104 to 125°]", "Si": "4 P (1 at 2.23, 1 at 2.28 and 2 at 2.33 Å) and 2 Li at 2.77 Å [SiP₄ tetrahedron, angles 96 to 114°]", "P1": "2 Si at 2.33 Å, 1 Li at 2.48 Å and 4 K (1 at 3.29, 1 at 3.45 and 2 at 3.58 Å)", "P2": "2 Si at 2.23 and 2.28 Å, 3 Li (2 at 2.38 and 1 at 2.49 Å) and 2 K at 3.29 Å"}, "shortest_distances_of_other_pairs_Å": {"Li–Li": 2.83, "Si–Si": 3.01, "K–K": 3.76, "K–Si": 3.87}, "lowest_mixture_of_other_formulas": [{"formula": "K2SiP2", "space_group": "Ibam", "share_of_atoms": 0.5, "formation_energy_eV_per_atom": -0.616, "structure_is_from": "the Materials Project"}, {"formula": "Li2SiP2", "space_group": "I4_1/acd", "share_of_atoms": 0.5, "formation_energy_eV_per_atom": -0.627, "structure_is_from": "OQMD"}], "energy_above_that_mixture_meV_per_atom": 51}, "structure": {"cell": {"a": 12.873, "b": 3.761, "c": 9.256, "beta": 99.44}, "sites": [["K", "4i", 0.1476, 0, 0.1562], ["Li", "4i", 0.1925, 0, 0.5697], ["Si", "4i", 0.4435, 0, 0.3441], ["P", "4i", 0.1127, 0, 0.7961], ["P", "4i", 0.385, 0, 0.5635]], "relaxed_in": "r²SCAN", "before_relaxation": {"source": "a calculated one from the Alexandria database", "space_group": "C2/m", "cell": {"a": 12.929, "b": 3.785, "c": 9.3, "beta": 99.52}, "sites": [["K", "4i", 0.1474, 0, 0.1565], ["Li", "4i", 0.1927, 0, 0.5704], ["Si", "4i", 0.4435, 0, 0.3439], ["P", "4i", 0.1128, 0, 0.7968], ["P", "4i", 0.3847, 0, 0.5632]]}}, "notes_on_the_results": {"notes": ["Through its 4 P, Li shares edges with 2 Li and 2 Si, and corners with 2 Li (Li–P–Li 105°) and 4 Si. Through its 4 P, Si shares edges with 2 Li and 1 Si, and corners with 4 Li and 2 Si (Si–P–Si 108°). That count leaves out K.", "The formation energy is relative to bcc K, bcc Li, diamond Si and black P (measured enthalpies usually start from red P or else from white P, which lies higher).", "No moments survive from a start with parallel spins.", "The band gap is indirect, from the zone-boundary point k = (1, 0, −0.5) to Γ. The least direct gap lies at a point near k = (0.93, 0, −0.23). Here k is in the reciprocal axes of the conventional cell.", "At its size, the gap in r²SCAN is typically 20 to 40% too narrow, by our tests, and can be under half the real one."]}, "run_times": {"relaxation_and_ground_state": ["The learned potential PET-MAD, first guess at the structure, which DFT may not use (10 atoms): 12 s on 4 vCPUs (AMD EPYC).", "r²SCAN single point, 2 runs (10 atoms): 16 s (48 k-points, spin-polarised) and 20 s (180 k-points) on 4 vCPUs (Intel Xeon).", "r²SCAN relaxation (10 atoms, 96 k-points, 5 steps): 3 s on 16 vCPUs (AMD EPYC).", "r²SCAN single point with band energies (10 atoms, 120 k-points, bands at 179 k-points): 11 s on 16 vCPUs (Intel Xeon).", "r²SCAN single point with band energies, 3 runs (10 atoms, 120 k-points): from 12 s (bands at 20 k-points) to 17 s (bands at 28 k-points) on 4 vCPUs (Intel Xeon), summing to 41 s.", "Together these used 9.7 vCPU-minutes."]}}